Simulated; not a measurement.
{"material": "amorphous Hf₀.₆Zr₀.₄O₂ on GaN", "family": "amorphous insulators on GaN and silicon carbide", "design": {"channel": "GaN", "host": "Hf", "guest": "Zr", "share": 0.4, "nitrogen": 0}, "what": "one periodic stack of amorphous Hf₀.₆Zr₀.₄O₂ and GaN(0001), with two interfaces", "formula": "Ga120Hf21Zr14H18N120O79", "method": "Quenched from the melt with the learned potential PET-MAD, and partly relaxed in r²SCAN with the channel's inner planes held. The barriers use this stack's line-up, HSE06 edges for the channel, and dielectric-dependent PBE0 edges for the vibrating glass. The channel is two mirrored halves, whose backs are capped with hydrogen and face each other across a gap.", "check_against_measurements": {"summary": "Barriers for holes were compared with 18 photoemission values from three groups, mostly of simple oxides on GaN. A change of insulator within one group's values was 0.63 eV off, against 1.03 eV for predicting no change, but among the metal oxides alone it was hardly better than predicting no change. Barriers for electrons failed the same check (1.6 eV off, no better than no change), and oxynitrides, the interface's own dipole and the other properties are unchecked.", "properties": {"barrier for holes": {"bar": "missed, with an error in a change of 0.63 eV, where 0.5 was allowed and predicting no change gives 1.03", "least_change_taken_as_resolved": "0.65 eV"}}, "failed": {"barrier for electrons": "an error in a change of 1.63 eV, against a bar of 0.50 and 1.60 for predicting no change"}}, "known_limit": "Against 12 measured cases on GaN and SiC, ten of this method's conduction edges were within about 0.8 eV, as often high as low. MgO's was about 3 eV too low, and that of an oxide of Al and Ti 1.5 eV too high. So a change in the barrier for electrons between insulators was no better than predicting none.", "caveats": ["By our own rule, a cell is partly crystallised if its cations' strongest Bragg peak is over half a perfect crystal's. Glassy ones have 0.15 to 0.4 of it, and some lie between.", "The hybrid's gaps of these glasses can miss those of real films by about 2 eV either way. Silica's is 9.9 eV against a measured 8.9 (Afanas'ev and Stesmans, 2000), and MgO's barriers on GaN are 2.3 eV for holes and 0.1 for electrons, against a measured 1.2 and 2.8 (Supardan and colleagues, 2019)."], "against_photoemission": "This very pair wasn't compared. In the check's HfO₂ on GaN, the barrier for holes is 0.31 eV above the median of 2 series of measurements (whose values span 1.3 eV). This design may miss by another amount.", "quench_ps": 13.8, "partly_crystallised": false, "strongest_bragg_peak_of_the_cations": 0.353, "barriers_ev": {"electrons": 1.558, "holes": 1.085}, "r2scan_gap_at_one_k_point_ev": 2.328, "largest_force_left_ev_angstrom": 0.09, "structure_from_learned_potential": {"lattice_angstrom": [[9.567, 5.524, 0.0], [-9.567, 5.524, 0.0], [0.0, 0.0, 44.445]], "sites_fractional": [["Ga", 0.9982, 0.5009, 0.6316], ["Ga", 0.1678, 0.8358, 0.6316], ["Ga", 0.0014, 0.9997, 0.63], ["Ga", 0.1695, 0.3346, 0.6299], ["Ga", 0.3363, 0.6687, 0.6322], ["Ga", 0.3306, 0.1657, 0.631], ["Ga", 0.501, 0.5007, 0.6279], ["Ga", 0.6656, 0.8342, 0.628], ["Ga", 0.5005, 0.0005, 0.6324], ["Ga", 0.6631, 0.3344, 0.6333], ["Ga", 0.8336, 0.6671, 0.6298], ["Ga", 0.8363, 0.1689, 0.6317], ["N", 0.1675, 0.6674, 0.6182], ["N", 0.3335, 0.001, 0.6172], ["N", 0.1661, 0.1666, 0.6161], ["N", 0.3341, 0.5033, 0.6161], ["N", 0.4986, 0.8346, 0.616], ["N", 0.497, 0.3308, 0.6162], ["N", 0.6687, 0.6681, 0.6155], ["N", 0.835, 0.0023, 0.6164], ["N", 0.6681, 0.1685, 0.6187], ["N", 0.831, 0.4969, 0.617], ["N", 0.0025, 0.8343, 0.6162], ["N", 0.0005, 0.3358, 0.617], ["Ga", 0.1669, 0.6667, 0.5735], ["Ga", 0.3334, 0.0001, 0.5732], ["Ga", 0.1669, 0.1667, 0.5725], ["Ga", 0.3332, 0.5009, 0.5725], ["Ga", 0.499, 0.8335, 0.5726], ["Ga", 0.4998, 0.3323, 0.5726], ["Ga", 0.6674, 0.6669, 0.572], ["Ga", 0.8341, 0.001, 0.5726], ["Ga", 0.6668, 0.167, 0.5739], ["Ga", 0.8327, 0.4987, 0.5731], ["Ga", 0.0008, 0.8336, 0.5726], ["Ga", 0.9998, 0.3337, 0.573], ["N", 0.0, 0.5, 0.5584], ["N", 0.1667, 0.8333, 0.5584], ["N", 0.0, 0.0, 0.5584], ["N", 0.1667, 0.3333, 0.5584], ["N", 0.3333, 0.6667, 0.5584], ["N", 0.3333, 0.1667, 0.5584], ["N", 0.5, 0.5, 0.5584], ["N", 0.6667, 0.8333, 0.5584], ["N", 0.5, 0.0, 0.5584], ["N", 0.6667, 0.3333, 0.5584], ["N", 0.8333, 0.6667, 0.5584], ["N", 0.8333, 0.1667, 0.5584], ["Ga", 0.0, 0.5, 0.5144], ["Ga", 0.1667, 0.8333, 0.5144], ["Ga", 0.0, 0.0, 0.5144], ["Ga", 0.1667, 0.3333, 0.5144], ["Ga", 0.3333, 0.6667, 0.5144], ["Ga", 0.3333, 0.1667, 0.5144], ["Ga", 0.5, 0.5, 0.5144], ["Ga", 0.6667, 0.8333, 0.5144], ["Ga", 0.5, 0.0, 0.5144], ["Ga", 0.6667, 0.3333, 0.5144], ["Ga", 0.8333, 0.6667, 0.5144], ["Ga", 0.8333, 0.1667, 0.5144], ["N", 0.1667, 0.6667, 0.5], ["N", 0.3333, 1.0, 0.5], ["N", 0.1667, 0.1667, 0.5], ["N", 0.3333, 0.5, 0.5], ["N", 0.5, 0.8333, 0.5], ["N", 0.5, 0.3333, 0.5], ["N", 0.6667, 0.6667, 0.5], ["N", 0.8333, 1.0, 0.5], ["N", 0.6667, 0.1667, 0.5], ["N", 0.8333, 0.5, 0.5], ["N", 0.0, 0.8333, 0.5], ["N", 1.0, 0.3333, 0.5], ["Ga", 0.1667, 0.6667, 0.456], ["Ga", 0.3333, 1.0, 0.456], ["Ga", 0.1667, 0.1667, 0.456], ["Ga", 0.3333, 0.5, 0.456], ["Ga", 0.5, 0.8333, 0.456], ["Ga", 0.5, 0.3333, 0.456], ["Ga", 0.6667, 0.6667, 0.456], ["Ga", 0.8333, 1.0, 0.456], ["Ga", 0.6667, 0.1667, 0.456], ["Ga", 0.8333, 0.5, 0.456], ["Ga", 0.0, 0.8333, 0.456], ["Ga", 1.0, 0.3333, 0.456], ["N", 0.0, 0.5, 0.4416], ["N", 0.1667, 0.8333, 0.4416], ["N", 0.0, 0.0, 0.4416], ["N", 0.1667, 0.3333, 0.4416], ["N", 0.3333, 0.6667, 0.4416], ["N", 0.3333, 0.1667, 0.4416], ["N", 0.5, 0.5, 0.4416], ["N", 0.6667, 0.8333, 0.4416], ["N", 0.5, 0.0, 0.4416], ["N", 0.6667, 0.3333, 0.4416], ["N", 0.8333, 0.6667, 0.4416], ["N", 0.8333, 0.1667, 0.4416], ["Ga", 0.0, 0.5, 0.3975], ["Ga", 0.1667, 0.8333, 0.3975], ["Ga", 0.0, 0.0, 0.3975], ["Ga", 0.1667, 0.3333, 0.3975], ["Ga", 0.3333, 0.6667, 0.3975], ["Ga", 0.3333, 0.1667, 0.3975], ["Ga", 0.5, 0.5, 0.3975], ["Ga", 0.6667, 0.8333, 0.3975], ["Ga", 0.5, 0.0, 0.3975], ["Ga", 0.6667, 0.3333, 0.3975], ["Ga", 0.8333, 0.6667, 0.3975], ["Ga", 0.8333, 0.1667, 0.3975], ["N", 0.1667, 0.6667, 0.3831], ["N", 0.3333, 1.0, 0.3831], ["N", 0.1667, 0.1667, 0.3831], ["N", 0.3333, 0.5, 0.3831], ["N", 0.5, 0.8333, 0.3831], ["N", 0.5, 0.3333, 0.3831], ["N", 0.6667, 0.6667, 0.3831], ["N", 0.8333, 1.0, 0.3831], ["N", 0.6667, 0.1667, 0.3831], ["N", 0.8333, 0.5, 0.3831], ["N", 0.0, 0.8333, 0.3831], ["N", 1.0, 0.3333, 0.3831], ["H", 0.3333, 1.0, 0.3602], ["H", 0.1667, 0.1667, 0.3602], ["H", 0.3333, 0.5, 0.3602], ["H", 0.5, 0.8333, 0.3602], ["H", 0.6667, 0.6667, 0.3602], ["H", 0.6667, 0.1667, 0.3602], ["H", 0.8333, 0.5, 0.3602], ["H", 0.0, 0.8333, 0.3602], ["H", 1.0, 0.3333, 0.3602], ["Ga", 0.9992, 0.5003, 0.0003], ["Ga", 0.1656, 0.8317, 0.0024], ["Ga", 0.9961, 0.0006, 0.0004], ["Ga", 0.1667, 0.3344, 0.9996], ["Ga", 0.3343, 0.6693, 0.0007], ["Ga", 0.3293, 0.1651, 0.9997], ["Ga", 0.4968, 0.4979, 0.9999], ["Ga", 0.6662, 0.8358, 0.001], ["Ga", 0.4993, 0.0035, 0.0002], ["Ga", 0.6689, 0.3366, 0.9992], ["Ga", 0.8331, 0.6703, 0.0007], ["Ga", 0.8325, 0.1699, 0.9988], ["N", 0.1662, 0.6652, 0.015], ["N", 0.3316, 0.0011, 0.0149], ["N", 0.1635, 0.1675, 0.0145], ["N", 0.3318, 0.5006, 0.0145], ["N", 0.5, 0.8369, 0.0147], ["N", 0.4988, 0.332, 0.0133], ["N", 0.6631, 0.6658, 0.0143], ["N", 0.8316, 0.0031, 0.0144], ["N", 0.668, 0.1705, 0.0145], ["N", 0.8335, 0.5024, 0.0147], ["N", 0.9997, 0.8359, 0.0151], ["N", 0.0005, 0.3339, 0.014], ["Ga", 0.1665, 0.666, 0.0587], ["Ga", 0.3336, 0.0007, 0.0586], ["Ga", 0.1663, 0.1669, 0.0583], ["Ga", 0.333, 0.4998, 0.0583], ["Ga", 0.5001, 0.8341, 0.0585], ["Ga", 0.5002, 0.333, 0.0579], ["Ga", 0.6661, 0.6663, 0.0583], ["Ga", 0.8334, 0.001, 0.0583], ["Ga", 0.6674, 0.1675, 0.0581], ["Ga", 0.8333, 0.5, 0.0583], ["Ga", 0.9998, 0.8338, 0.0587], ["Ga", 0.0001, 0.3331, 0.058], ["N", 0.0, 0.5, 0.0728], ["N", 0.1667, 0.8333, 0.0728], ["N", 0.0, 0.0, 0.0728], ["N", 0.1667, 0.3333, 0.0728], ["N", 0.3333, 0.6667, 0.0728], ["N", 0.3333, 0.1667, 0.0728], ["N", 0.5, 0.5, 0.0728], ["N", 0.6667, 0.8333, 0.0728], ["N", 0.5, 0.0, 0.0728], ["N", 0.6667, 0.3333, 0.0728], ["N", 0.8333, 0.6667, 0.0728], ["N", 0.8333, 0.1667, 0.0728], ["Ga", 0.0, 0.5, 0.1169], ["Ga", 0.1667, 0.8333, 0.1169], ["Ga", 0.0, 0.0, 0.1169], ["Ga", 0.1667, 0.3333, 0.1169], ["Ga", 0.3333, 0.6667, 0.1169], ["Ga", 0.3333, 0.1667, 0.1169], ["Ga", 0.5, 0.5, 0.1169], ["Ga", 0.6667, 0.8333, 0.1169], ["Ga", 0.5, 0.0, 0.1169], ["Ga", 0.6667, 0.3333, 0.1169], ["Ga", 0.8333, 0.6667, 0.1169], ["Ga", 0.8333, 0.1667, 0.1169], ["N", 0.1667, 0.6667, 0.1313], ["N", 0.3333, 1.0, 0.1313], ["N", 0.1667, 0.1667, 0.1313], ["N", 0.3333, 0.5, 0.1313], ["N", 0.5, 0.8333, 0.1313], ["N", 0.5, 0.3333, 0.1313], ["N", 0.6667, 0.6667, 0.1313], ["N", 0.8333, 1.0, 0.1313], ["N", 0.6667, 0.1667, 0.1313], ["N", 0.8333, 0.5, 0.1313], ["N", 0.0, 0.8333, 0.1313], ["N", 1.0, 0.3333, 0.1313], ["Ga", 0.1667, 0.6667, 0.1753], ["Ga", 0.3333, 1.0, 0.1753], ["Ga", 0.1667, 0.1667, 0.1753], ["Ga", 0.3333, 0.5, 0.1753], ["Ga", 0.5, 0.8333, 0.1753], ["Ga", 0.5, 0.3333, 0.1753], ["Ga", 0.6667, 0.6667, 0.1753], ["Ga", 0.8333, 1.0, 0.1753], ["Ga", 0.6667, 0.1667, 0.1753], ["Ga", 0.8333, 0.5, 0.1753], ["Ga", 0.0, 0.8333, 0.1753], ["Ga", 1.0, 0.3333, 0.1753], ["N", 0.0, 0.5, 0.1897], ["N", 0.1667, 0.8333, 0.1897], ["N", 0.0, 0.0, 0.1897], ["N", 0.1667, 0.3333, 0.1897], ["N", 0.3333, 0.6667, 0.1897], ["N", 0.3333, 0.1667, 0.1897], ["N", 0.5, 0.5, 0.1897], ["N", 0.6667, 0.8333, 0.1897], ["N", 0.5, 0.0, 0.1897], ["N", 0.6667, 0.3333, 0.1897], ["N", 0.8333, 0.6667, 0.1897], ["N", 0.8333, 0.1667, 0.1897], ["Ga", 0.0, 0.5, 0.2337], ["Ga", 0.1667, 0.8333, 0.2337], ["Ga", 0.0, 0.0, 0.2337], ["Ga", 0.1667, 0.3333, 0.2337], ["Ga", 0.3333, 0.6667, 0.2337], ["Ga", 0.3333, 0.1667, 0.2337], ["Ga", 0.5, 0.5, 0.2337], ["Ga", 0.6667, 0.8333, 0.2337], ["Ga", 0.5, 0.0, 0.2337], ["Ga", 0.6667, 0.3333, 0.2337], ["Ga", 0.8333, 0.6667, 0.2337], ["Ga", 0.8333, 0.1667, 0.2337], ["N", 0.1667, 0.6667, 0.2481], ["N", 0.3333, 1.0, 0.2481], ["N", 0.1667, 0.1667, 0.2481], ["N", 0.3333, 0.5, 0.2481], ["N", 0.5, 0.8333, 0.2481], ["N", 0.5, 0.3333, 0.2481], ["N", 0.6667, 0.6667, 0.2481], ["N", 0.8333, 1.0, 0.2481], ["N", 0.6667, 0.1667, 0.2481], ["N", 0.8333, 0.5, 0.2481], ["N", 0.0, 0.8333, 0.2481], ["N", 1.0, 0.3333, 0.2481], ["H", 0.3333, 1.0, 0.2711], ["H", 0.1667, 0.1667, 0.2711], ["H", 0.3333, 0.5, 0.2711], ["H", 0.5, 0.8333, 0.2711], ["H", 0.6667, 0.6667, 0.2711], ["H", 0.6667, 0.1667, 0.2711], ["H", 0.8333, 0.5, 0.2711], ["H", 0.0, 0.8333, 0.2711], ["H", 1.0, 0.3333, 0.2711], ["O", 0.8476, 0.1948, 0.7974], ["O", 0.6683, 0.011, 0.9122], ["Hf", 0.7543, 0.3667, 0.7452], ["O", 0.2923, 0.1584, 0.9587], ["O", 0.6968, 0.7911, 0.8385], ["Hf", 0.9396, 0.5365, 0.8697], ["O", 0.4684, 0.4881, 0.9581], ["Hf", 0.5191, 0.6486, 0.813], ["O", 0.1162, 0.5301, 0.8537], ["O", 0.2728, 0.4262, 0.8338], ["O", 0.7153, 0.3575, 0.7867], ["O", 0.6559, 0.6913, 0.7757], ["O", 0.2664, 0.7816, 0.7901], ["O", 0.865, 0.1673, 0.6738], ["Hf", 0.9299, 0.1658, 0.7589], ["O", 0.8367, 0.1808, 0.9569], ["O", 0.4772, 0.9795, 0.6728], ["O", 0.5048, 0.5075, 0.6694], ["O", 0.8309, 0.5649, 0.7322], ["O", 0.9534, 0.7013, 0.8478], ["Hf", 0.6796, 0.2264, 0.8203], ["O", 0.7868, 0.5785, 0.8919], ["Zr", 0.2307, 0.7283, 0.9271], ["O", 0.6269, 0.3373, 0.6734], ["O", 0.8616, 0.3685, 0.9064], ["O", 0.2476, 0.1516, 0.8515], ["Hf", 0.8229, 0.9649, 0.927], ["O", 0.9801, 0.9439, 0.8389], ["Hf", 0.2905, 0.5348, 0.8752], ["Hf", 0.364, 0.0697, 0.8758], ["O", 0.1703, 0.8274, 0.9606], ["Zr", 0.8445, 0.5336, 0.9338], ["O", 0.6646, 0.0329, 0.836], ["O", 0.0021, 0.5004, 0.675], ["O", 0.6671, 0.8357, 0.6696], ["Hf", 0.3782, 0.1186, 0.7629], ["O", 0.258, 0.9161, 0.8396], ["Zr", 0.9932, 0.6764, 0.6985], ["O", 0.0011, 0.193, 0.8414], ["O", 0.8272, 0.9793, 0.8737], ["O", 0.9812, 0.9831, 0.9586], ["Hf", 0.3929, 0.3173, 0.8284], ["Zr", 0.5091, 0.6694, 0.9344], ["O", 0.4658, 0.491, 0.7245], ["O", 0.5052, 0.036, 0.9601], ["O", 0.1872, 0.3276, 0.8914], ["Zr", 0.4743, 0.3324, 0.6969], ["O", 0.5559, 0.2677, 0.7329], ["Hf", 0.0102, 0.3439, 0.9296], ["Hf", 0.8302, 0.9886, 0.6948], ["O", 0.015, 0.1171, 0.7212], ["O", 0.8377, 0.6696, 0.9597], ["Hf", 0.0544, 0.3778, 0.8203], ["O", 0.3089, 0.9905, 0.725], ["Hf", 0.8321, 0.7715, 0.8705], ["Zr", 0.5161, 0.6628, 0.6963], ["O", 0.6702, 0.8333, 0.9592], ["Zr", 0.8393, 0.7342, 0.755], ["O", 0.1697, 0.3383, 0.9567], ["Zr", 0.4181, 0.8959, 0.82], ["Hf", 0.3436, 0.8494, 0.701], ["Hf", 0.6357, 0.8559, 0.7557], ["O", 0.0344, 0.653, 0.9089], ["Zr", 0.6401, 0.1674, 0.9319], ["O", 0.1632, 0.6864, 0.7243], ["O", 0.361, 0.5649, 0.7781], ["O", 0.3609, 0.684, 0.6744], ["O", 0.7168, 0.7867, 0.721], ["O", 0.6917, 0.3524, 0.9571], ["O", 0.8928, 0.3067, 0.7336], ["O", 0.3118, 0.1656, 0.6733], ["O", 0.6788, 0.77, 0.9037], ["O", 0.0573, 0.4921, 0.7853], ["Hf", 0.0665, 0.1184, 0.8763], ["O", 0.7441, 0.0338, 0.7318], ["O", 0.5475, 0.5078, 0.8338], ["O", 0.9565, 0.7365, 0.7858], ["O", 0.465, 0.9617, 0.8667], ["O", 0.3966, 0.3026, 0.7839], ["O", 0.4123, 0.7368, 0.9023], ["O", 0.2342, 0.1353, 0.9057], ["O", 0.1998, 0.0186, 0.7836], ["O", 0.9717, 0.1552, 0.9133], ["O", 0.5453, 0.8421, 0.7941], ["O", 0.115, 0.2759, 0.7801], ["O", 0.3533, 0.6882, 0.9591], ["O", 0.8609, 0.6675, 0.6698], ["Hf", 0.2173, 0.6237, 0.7626], ["Zr", 0.0921, 0.8753, 0.8153], ["O", 0.2578, 0.911, 0.907], ["O", 0.499, 0.0735, 0.7909], ["O", 0.1855, 0.4472, 0.7301], ["O", 0.0021, 0.8468, 0.7229], ["O", 0.8587, 0.3696, 0.8403], ["Zr", 0.8342, 0.0134, 0.8243], ["Hf", 0.1531, 0.04, 0.7052], ["Hf", 0.3093, 0.3255, 0.9292], ["O", 0.4591, 0.7813, 0.7286], ["O", 0.1721, 0.5282, 0.912], ["O", 0.8488, 0.9647, 0.7778], ["O", 0.5135, 0.2271, 0.8407], ["O", 0.2894, 0.2138, 0.7299], ["O", 0.17, 0.8343, 0.6746], ["Hf", 0.2984, 0.3813, 0.7552], ["O", 0.4271, 0.7164, 0.8445], ["O", 0.9766, 0.9128, 0.9024], ["O", 0.9978, 0.4953, 0.9585], ["Zr", 0.0422, 0.3598, 0.6963], ["Zr", 0.5968, 0.8871, 0.8749], ["Zr", 0.1442, 0.9719, 0.9359], ["O", 0.4289, 0.5043, 0.9034], ["O", 0.9983, 0.9917, 0.672], ["O", 0.1709, 0.34, 0.6708], ["O", 0.5181, 0.192, 0.9037]]}, "structure_after_r2scan": {"lattice_angstrom": [[9.567, 5.524, 0.0], [-9.567, 5.524, 0.0], [0.0, 0.0, 44.445]], "sites_fractional": [["Ga", 0.9977, 0.4992, 0.6317], ["Ga", 0.1671, 0.834, 0.6318], ["Ga", 0.0006, 0.9979, 0.6302], ["Ga", 0.1688, 0.3331, 0.6301], ["Ga", 0.3357, 0.6669, 0.6322], ["Ga", 0.3296, 0.1639, 0.6311], ["Ga", 0.5005, 0.4991, 0.6281], ["Ga", 0.6647, 0.8325, 0.6282], ["Ga", 0.4996, 0.9987, 0.6327], ["Ga", 0.6627, 0.333, 0.6335], ["Ga", 0.8336, 0.6657, 0.6301], ["Ga", 0.8358, 0.1671, 0.632], ["N", 0.167, 0.666, 0.6183], ["N", 0.3329, 0.9995, 0.6173], ["N", 0.1653, 0.1652, 0.6163], ["N", 0.3336, 0.5017, 0.6162], ["N", 0.4981, 0.8332, 0.6161], ["N", 0.4964, 0.3293, 0.6163], ["N", 0.6684, 0.6667, 0.6156], ["N", 0.8344, 0.0007, 0.6166], ["N", 0.6676, 0.167, 0.6189], ["N", 0.8307, 0.4956, 0.6171], ["N", 0.0022, 0.833, 0.6162], ["N", 1.0, 0.3343, 0.6171], ["Ga", 0.1669, 0.6666, 0.5736], ["Ga", 0.3334, 0.9999, 0.5733], ["Ga", 0.1668, 0.1666, 0.5727], ["Ga", 0.3331, 0.5008, 0.5726], ["Ga", 0.499, 0.8335, 0.5727], ["Ga", 0.4997, 0.3321, 0.5728], ["Ga", 0.6674, 0.6668, 0.5721], ["Ga", 0.834, 0.0008, 0.5727], ["Ga", 0.6667, 0.1669, 0.574], ["Ga", 0.8326, 0.4986, 0.5732], ["Ga", 0.0008, 0.8334, 0.5727], ["Ga", 0.9997, 0.3335, 0.5731], ["N", 0.0, 0.5, 0.5584], ["N", 0.1667, 0.8333, 0.5584], ["N", 0.0, 0.0, 0.5584], ["N", 0.1667, 0.3333, 0.5584], ["N", 0.3333, 0.6667, 0.5584], ["N", 0.3333, 0.1667, 0.5584], ["N", 0.5, 0.5, 0.5584], ["N", 0.6667, 0.8333, 0.5584], ["N", 0.5, 0.0, 0.5584], ["N", 0.6667, 0.3333, 0.5584], ["N", 0.8333, 0.6667, 0.5584], ["N", 0.8333, 0.1667, 0.5584], ["Ga", 0.0, 0.5, 0.5144], ["Ga", 0.1667, 0.8333, 0.5144], ["Ga", 0.0, 0.0, 0.5144], ["Ga", 0.1667, 0.3333, 0.5144], ["Ga", 0.3333, 0.6667, 0.5144], ["Ga", 0.3333, 0.1667, 0.5144], ["Ga", 0.5, 0.5, 0.5144], ["Ga", 0.6667, 0.8333, 0.5144], ["Ga", 0.5, 0.0, 0.5144], ["Ga", 0.6667, 0.3333, 0.5144], ["Ga", 0.8333, 0.6667, 0.5144], ["Ga", 0.8333, 0.1667, 0.5144], ["N", 0.1667, 0.6667, 0.5], ["N", 0.3333, 1.0, 0.5], ["N", 0.1667, 0.1667, 0.5], ["N", 0.3333, 0.5, 0.5], ["N", 0.5, 0.8333, 0.5], ["N", 0.5, 0.3333, 0.5], ["N", 0.6667, 0.6667, 0.5], ["N", 0.8333, 1.0, 0.5], ["N", 0.6667, 0.1667, 0.5], ["N", 0.8333, 0.5, 0.5], ["N", 0.0, 0.8333, 0.5], ["N", 1.0, 0.3333, 0.5], ["Ga", 0.1667, 0.6667, 0.456], ["Ga", 0.3333, 1.0, 0.456], ["Ga", 0.1667, 0.1667, 0.456], ["Ga", 0.3333, 0.5, 0.456], ["Ga", 0.5, 0.8333, 0.456], ["Ga", 0.5, 0.3333, 0.456], ["Ga", 0.6667, 0.6667, 0.456], ["Ga", 0.8333, 1.0, 0.456], ["Ga", 0.6667, 0.1667, 0.456], ["Ga", 0.8333, 0.5, 0.456], ["Ga", 0.0, 0.8333, 0.456], ["Ga", 1.0, 0.3333, 0.456], ["N", 0.0, 0.5, 0.4416], ["N", 0.1667, 0.8333, 0.4416], ["N", 0.0, 0.0, 0.4416], ["N", 0.1667, 0.3333, 0.4416], ["N", 0.3333, 0.6667, 0.4416], ["N", 0.3333, 0.1667, 0.4416], ["N", 0.5, 0.5, 0.4416], ["N", 0.6667, 0.8333, 0.4416], ["N", 0.5, 0.0, 0.4416], ["N", 0.6667, 0.3333, 0.4416], ["N", 0.8333, 0.6667, 0.4416], ["N", 0.8333, 0.1667, 0.4416], ["Ga", 0.0, 0.5, 0.3975], ["Ga", 0.1667, 0.8333, 0.3975], ["Ga", 0.0, 0.0, 0.3975], ["Ga", 0.1667, 0.3333, 0.3975], ["Ga", 0.3333, 0.6667, 0.3975], ["Ga", 0.3333, 0.1667, 0.3975], ["Ga", 0.5, 0.5, 0.3975], ["Ga", 0.6667, 0.8333, 0.3975], ["Ga", 0.5, 0.0, 0.3975], ["Ga", 0.6667, 0.3333, 0.3975], ["Ga", 0.8333, 0.6667, 0.3975], ["Ga", 0.8333, 0.1667, 0.3975], ["N", 0.1667, 0.6667, 0.3831], ["N", 0.3333, 1.0, 0.3831], ["N", 0.1667, 0.1667, 0.3831], ["N", 0.3333, 0.5, 0.3831], ["N", 0.5, 0.8333, 0.3831], ["N", 0.5, 0.3333, 0.3831], ["N", 0.6667, 0.6667, 0.3831], ["N", 0.8333, 1.0, 0.3831], ["N", 0.6667, 0.1667, 0.3831], ["N", 0.8333, 0.5, 0.3831], ["N", 0.0, 0.8333, 0.3831], ["N", 1.0, 0.3333, 0.3831], ["H", 0.3333, 1.0, 0.3602], ["H", 0.1667, 0.1667, 0.3602], ["H", 0.3333, 0.5, 0.3602], ["H", 0.5, 0.8333, 0.3602], ["H", 0.6667, 0.6667, 0.3602], ["H", 0.6667, 0.1667, 0.3602], ["H", 0.8333, 0.5, 0.3602], ["H", 0.0, 0.8333, 0.3602], ["H", 1.0, 0.3333, 0.3602], ["Ga", 0.0014, 0.5001, 0.9996], ["Ga", 0.167, 0.8309, 0.0025], ["Ga", 0.9976, 0.9996, 0.0004], ["Ga", 0.1676, 0.3338, 0.9999], ["Ga", 0.336, 0.6688, 0.0007], ["Ga", 0.3306, 0.1644, 0.0001], ["Ga", 0.4979, 0.4972, 0.0], ["Ga", 0.6673, 0.8349, 0.0007], ["Ga", 0.5016, 0.0036, 0.0002], ["Ga", 0.6708, 0.3361, 0.9989], ["Ga", 0.8342, 0.6689, 0.0005], ["Ga", 0.8345, 0.1709, 0.9989], ["N", 0.168, 0.6648, 0.0149], ["N", 0.3333, 0.0006, 0.0149], ["N", 0.1646, 0.1668, 0.0146], ["N", 0.3331, 0.5001, 0.0145], ["N", 0.5017, 0.8365, 0.0147], ["N", 0.5006, 0.3316, 0.0133], ["N", 0.6646, 0.6653, 0.0142], ["N", 0.8329, 0.0029, 0.014], ["N", 0.6698, 0.1706, 0.0146], ["N", 0.8356, 0.5018, 0.0145], ["N", 0.0007, 0.8348, 0.0151], ["N", 0.0022, 0.3343, 0.0141], ["Ga", 0.1666, 0.6658, 0.0586], ["Ga", 0.3338, 0.0006, 0.0585], ["Ga", 0.1662, 0.1668, 0.0583], ["Ga", 0.333, 0.4999, 0.0583], ["Ga", 0.5003, 0.8341, 0.0584], ["Ga", 0.5005, 0.333, 0.0578], ["Ga", 0.6663, 0.6663, 0.0582], ["Ga", 0.8334, 0.001, 0.0581], ["Ga", 0.6675, 0.1676, 0.0581], ["Ga", 0.8336, 0.4999, 0.0581], ["Ga", 0.9998, 0.8336, 0.0587], ["Ga", 0.0002, 0.3333, 0.058], ["N", 0.0, 0.5, 0.0728], ["N", 0.1667, 0.8333, 0.0728], ["N", 0.0, 0.0, 0.0728], ["N", 0.1667, 0.3333, 0.0728], ["N", 0.3333, 0.6667, 0.0728], ["N", 0.3333, 0.1667, 0.0728], ["N", 0.5, 0.5, 0.0728], ["N", 0.6667, 0.8333, 0.0728], ["N", 0.5, 0.0, 0.0728], ["N", 0.6667, 0.3333, 0.0728], ["N", 0.8333, 0.6667, 0.0728], ["N", 0.8333, 0.1667, 0.0728], ["Ga", 0.0, 0.5, 0.1169], ["Ga", 0.1667, 0.8333, 0.1169], ["Ga", 0.0, 0.0, 0.1169], ["Ga", 0.1667, 0.3333, 0.1169], ["Ga", 0.3333, 0.6667, 0.1169], ["Ga", 0.3333, 0.1667, 0.1169], ["Ga", 0.5, 0.5, 0.1169], ["Ga", 0.6667, 0.8333, 0.1169], ["Ga", 0.5, 0.0, 0.1169], ["Ga", 0.6667, 0.3333, 0.1169], ["Ga", 0.8333, 0.6667, 0.1169], ["Ga", 0.8333, 0.1667, 0.1169], ["N", 0.1667, 0.6667, 0.1313], ["N", 0.3333, 1.0, 0.1313], ["N", 0.1667, 0.1667, 0.1313], ["N", 0.3333, 0.5, 0.1313], ["N", 0.5, 0.8333, 0.1313], ["N", 0.5, 0.3333, 0.1313], ["N", 0.6667, 0.6667, 0.1313], ["N", 0.8333, 1.0, 0.1313], ["N", 0.6667, 0.1667, 0.1313], ["N", 0.8333, 0.5, 0.1313], ["N", 0.0, 0.8333, 0.1313], ["N", 1.0, 0.3333, 0.1313], ["Ga", 0.1667, 0.6667, 0.1753], ["Ga", 0.3333, 1.0, 0.1753], ["Ga", 0.1667, 0.1667, 0.1753], ["Ga", 0.3333, 0.5, 0.1753], ["Ga", 0.5, 0.8333, 0.1753], ["Ga", 0.5, 0.3333, 0.1753], ["Ga", 0.6667, 0.6667, 0.1753], ["Ga", 0.8333, 1.0, 0.1753], ["Ga", 0.6667, 0.1667, 0.1753], ["Ga", 0.8333, 0.5, 0.1753], ["Ga", 0.0, 0.8333, 0.1753], ["Ga", 1.0, 0.3333, 0.1753], ["N", 0.0, 0.5, 0.1897], ["N", 0.1667, 0.8333, 0.1897], ["N", 0.0, 0.0, 0.1897], ["N", 0.1667, 0.3333, 0.1897], ["N", 0.3333, 0.6667, 0.1897], ["N", 0.3333, 0.1667, 0.1897], ["N", 0.5, 0.5, 0.1897], ["N", 0.6667, 0.8333, 0.1897], ["N", 0.5, 0.0, 0.1897], ["N", 0.6667, 0.3333, 0.1897], ["N", 0.8333, 0.6667, 0.1897], ["N", 0.8333, 0.1667, 0.1897], ["Ga", 0.0, 0.5, 0.2337], ["Ga", 0.1667, 0.8333, 0.2337], ["Ga", 0.0, 0.0, 0.2337], ["Ga", 0.1667, 0.3333, 0.2337], ["Ga", 0.3333, 0.6667, 0.2337], ["Ga", 0.3333, 0.1667, 0.2337], ["Ga", 0.5, 0.5, 0.2337], ["Ga", 0.6667, 0.8333, 0.2337], ["Ga", 0.5, 0.0, 0.2337], ["Ga", 0.6667, 0.3333, 0.2337], ["Ga", 0.8333, 0.6667, 0.2337], ["Ga", 0.8333, 0.1667, 0.2337], ["N", 0.1667, 0.6667, 0.2481], ["N", 0.3333, 1.0, 0.2481], ["N", 0.1667, 0.1667, 0.2481], ["N", 0.3333, 0.5, 0.2481], ["N", 0.5, 0.8333, 0.2481], ["N", 0.5, 0.3333, 0.2481], ["N", 0.6667, 0.6667, 0.2481], ["N", 0.8333, 1.0, 0.2481], ["N", 0.6667, 0.1667, 0.2481], ["N", 0.8333, 0.5, 0.2481], ["N", 0.0, 0.8333, 0.2481], ["N", 1.0, 0.3333, 0.2481], ["H", 0.3333, 1.0, 0.2711], ["H", 0.1667, 0.1667, 0.2711], ["H", 0.3333, 0.5, 0.2711], ["H", 0.5, 0.8333, 0.2711], ["H", 0.6667, 0.6667, 0.2711], ["H", 0.6667, 0.1667, 0.2711], ["H", 0.8333, 0.5, 0.2711], ["H", 0.0, 0.8333, 0.2711], ["H", 1.0, 0.3333, 0.2711], ["O", 0.8495, 0.1872, 0.7977], ["O", 0.6737, 0.0048, 0.9123], ["Hf", 0.7528, 0.3613, 0.7442], ["O", 0.2935, 0.1551, 0.9592], ["O", 0.6999, 0.7869, 0.8377], ["Hf", 0.9403, 0.5297, 0.8693], ["O", 0.4685, 0.4846, 0.9583], ["Hf", 0.5215, 0.6452, 0.8128], ["O", 0.1162, 0.5229, 0.8537], ["O", 0.272, 0.4185, 0.8347], ["O", 0.7182, 0.3478, 0.7858], ["O", 0.6534, 0.6865, 0.7754], ["O", 0.258, 0.7727, 0.7916], ["O", 0.8647, 0.1636, 0.6739], ["Hf", 0.9295, 0.1606, 0.7588], ["O", 0.843, 0.1886, 0.9572], ["O", 0.4754, 0.9749, 0.673], ["O", 0.5028, 0.5039, 0.6695], ["O", 0.8305, 0.5608, 0.7324], ["O", 0.9547, 0.6942, 0.8472], ["Hf", 0.6812, 0.2185, 0.8199], ["O", 0.7903, 0.5733, 0.8917], ["Zr", 0.2319, 0.7238, 0.9273], ["O", 0.6272, 0.3352, 0.6737], ["O", 0.8644, 0.3635, 0.9063], ["O", 0.2524, 0.1523, 0.8526], ["Hf", 0.8251, 0.9515, 0.9266], ["O", 0.9845, 0.9384, 0.8386], ["Hf", 0.2909, 0.531, 0.8752], ["Hf", 0.3683, 0.0676, 0.8762], ["O", 0.1718, 0.8248, 0.9608], ["Zr", 0.8499, 0.5303, 0.9335], ["O", 0.6669, 0.0262, 0.8359], ["O", 0.0007, 0.4971, 0.6749], ["O", 0.6648, 0.8327, 0.6698], ["Hf", 0.3771, 0.1127, 0.7631], ["O", 0.2603, 0.9149, 0.8402], ["Zr", 0.9912, 0.6716, 0.6988], ["O", 0.0013, 0.1868, 0.8419], ["O", 0.8303, 0.9719, 0.8733], ["O", 0.9831, 0.9769, 0.9588], ["Hf", 0.3972, 0.3135, 0.8287], ["Zr", 0.5092, 0.6643, 0.934], ["O", 0.4644, 0.4861, 0.7247], ["O", 0.5139, 0.0345, 0.9601], ["O", 0.1782, 0.3227, 0.8936], ["Zr", 0.4729, 0.3279, 0.6972], ["O", 0.5532, 0.2622, 0.7329], ["Hf", 0.0149, 0.3376, 0.9286], ["Hf", 0.8285, 0.9844, 0.695], ["O", 0.0125, 0.1092, 0.7215], ["O", 0.8382, 0.6635, 0.9596], ["Hf", 0.0556, 0.3703, 0.8203], ["O", 0.3079, 0.9843, 0.7254], ["Hf", 0.8345, 0.7653, 0.8697], ["Zr", 0.5141, 0.658, 0.6965], ["O", 0.6711, 0.8265, 0.959], ["Zr", 0.8384, 0.7319, 0.7549], ["O", 0.1697, 0.334, 0.9571], ["Zr", 0.4161, 0.8885, 0.8207], ["Hf", 0.3412, 0.8441, 0.7011], ["Hf", 0.6339, 0.8513, 0.7557], ["O", 0.038, 0.6501, 0.9082], ["Zr", 0.6486, 0.165, 0.9318], ["O", 0.1603, 0.6797, 0.7244], ["O", 0.3585, 0.5581, 0.7787], ["O", 0.3586, 0.6789, 0.6743], ["O", 0.7141, 0.7824, 0.7208], ["O", 0.6968, 0.3501, 0.9571], ["O", 0.8922, 0.302, 0.7336], ["O", 0.3111, 0.1618, 0.6734], ["O", 0.6798, 0.7615, 0.903], ["O", 0.0594, 0.4855, 0.7854], ["Hf", 0.0673, 0.1131, 0.8764], ["O", 0.7422, 0.0295, 0.7319], ["O", 0.5492, 0.5052, 0.8338], ["O", 0.9516, 0.7285, 0.7858], ["O", 0.4684, 0.959, 0.8667], ["O", 0.396, 0.296, 0.7841], ["O", 0.4152, 0.7336, 0.9021], ["O", 0.2349, 0.1323, 0.9062], ["O", 0.1983, 0.0112, 0.7836], ["O", 0.9694, 0.1434, 0.9138], ["O", 0.541, 0.8364, 0.7936], ["O", 0.1141, 0.2681, 0.7802], ["O", 0.3557, 0.6843, 0.9592], ["O", 0.8594, 0.6649, 0.6701], ["Hf", 0.2175, 0.6196, 0.7629], ["Zr", 0.0936, 0.8647, 0.8149], ["O", 0.2615, 0.909, 0.9074], ["O", 0.496, 0.0664, 0.7913], ["O", 0.1834, 0.4402, 0.7305], ["O", 0.0016, 0.8427, 0.7231], ["O", 0.8582, 0.3611, 0.8404], ["Zr", 0.8375, 0.0068, 0.8241], ["Hf", 0.1517, 0.0353, 0.7054], ["Hf", 0.3093, 0.3208, 0.9298], ["O", 0.4552, 0.7752, 0.7288], ["O", 0.1763, 0.5271, 0.9122], ["O", 0.8477, 0.9575, 0.7773], ["O", 0.5182, 0.2244, 0.8407], ["O", 0.2878, 0.2086, 0.7301], ["O", 0.1684, 0.8301, 0.6748], ["Hf", 0.2978, 0.376, 0.7556], ["O", 0.4288, 0.7122, 0.8445], ["O", 0.9778, 0.9042, 0.9022], ["O", 0.0069, 0.4985, 0.9579], ["Zr", 0.0413, 0.3579, 0.6965], ["Zr", 0.6002, 0.8845, 0.8748], ["Zr", 0.1467, 0.9681, 0.9359], ["O", 0.4265, 0.4973, 0.9032], ["O", 0.9974, 0.9884, 0.672], ["O", 0.1699, 0.3383, 0.671], ["O", 0.5232, 0.1881, 0.9039]]}, "definitions": "The barrier for holes is the channel's valence edge less the insulator's, and that for electrons is the insulator's conduction edge less the channel's. By our own rule, the glass's valence edge passes over one filled level for every 20 anions, which in oxides usually puts it 0.2 to 0.7 eV under the highest, and with nitrogen can put it further. Its conduction edge passes over up to as many empty levels that are spread over fewer than ten atoms.", "run_times": ["r²SCAN and HSE06 on the channel's crystal (4 atoms): 11 s on 16 vCPUs (Intel Xeon).", "melt, quench and vibrations of the glass with PET-MAD, 6 runs (99 atoms): 1,323 to 3,395 s each on 4 vCPUs (AMD EPYC, Intel Xeon).", "r²SCAN relaxation of the glass in the DFT code, 6 runs (99 atoms): 97 to 280 s each on 16 vCPUs (AMD EPYC, Intel Xeon).", "levels of the glass in the DFT code, once with HSE06 and twice with dielectric-dependent PBE0, 6 runs (99 atoms): 339 to 911 s each on 16 vCPUs (AMD EPYC, Intel Xeon).", "melt and quench of the insulator on the channel with PET-MAD, 10 runs (282 atoms): 814 to 1,412 s each on 16 vCPUs (AMD EPYC, Intel Xeon).", "r²SCAN relaxation of the stack in the DFT code, 10 runs (372 atoms): 387 to 1,200 s each on 16 vCPUs (AMD EPYC, Intel Xeon)."]}